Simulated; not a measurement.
{"formula": "MgBe2P2", "space_group": "P-3m1", "property": "lattice thermal conductivity", "of": {"temperature_K": 300}, "method": {"name": "the phonons' Boltzmann equation with three-phonon, four-phonon and isotope scattering, and wave-like tunnelling between branches, on forces from r²SCAN", "program": "The DFT code, phono3py 4.13 and FourPhonon 1.3, with our own scripts for the force constants", "known_error": "In our test of r²SCAN near 300 K on 44 crystals that are bonded in three dimensions, it lay typically 13% above single crystals' measured values and 50% above polycrystals', and one in ten was off by a factor of 2."}, "notes": ["The conductivity is a mean over directions, for the perfect lattice as it is at 0 K, whether or not that survives to this temperature.", "The force constants were fitted to the forces in 114 randomly displaced supercells, with Born charges found by perturbation theory with r²SCAN.", "The strongest bonds set the cubic forces' share, which says little of a loosely held atom.", "The carriers' medians are weighted by the heat that each mode carries, and that of the free path needn't be the product of the other two. These medians follow whichever modes still carry the heat, so more scattering can raise them.", "Branches are counted from the lowest at each wavevector.", "The phonons' mesh has 2,601 wavevectors, and a listed mode's share of the heat is that of all its equivalent wavevectors together. The modes nearest Γ also stand for the longer waves that the mesh misses, so their shares, and those of the lowest frequencies, depend on the mesh.", "Tunnelling between branches is in the conductivity, and is left out of the shares of the heat and of the medians.", "The grains' walls are taken to scatter every phonon. The values by axis within one grain include tunnelling.", "The crystal is taken as perfectly ordered, and any mixing of its elements on one kind of site, as in a solid solution, would usually lower the conductivity, and greatly if their masses differ widely.", "Wavevectors q are in the reciprocal axes of the conventional cell."], "structure": {"cell": {"a": 3.645, "c": 6.203}, "sites": [["Mg", "1a", 0, 0, 0], ["Be", "2d", "1/3", "2/3", 0.3738], ["P", "2d", "1/3", "2/3", 0.7329]], "relaxed_in": "r²SCAN", "starting_structure": "a calculated one from the Materials Project"}, "values": {"conductivity_W_per_m_K": 13, "conductivity_by_axis_W_per_m_K": {"a": 15, "b": 15, "c": 11}, "isotopically_pure_conductivity_W_per_m_K": 14, "conductivity_in_100_nm_grains_W_per_m_K": 9.9, "conductivity_by_axis_within_one_100_nm_grain_W_per_m_K": {"a": 11, "b": 11, "c": 7.8}, "frequency_below_which_heat_is_carried_in_100_nm_grains_cm-1": {"50%": 163, "90%": 288}, "percent_of_heat_by_the_lowest_three_branches_in_100_nm_grains": 57, "lattice_thermal_diffusivity_mm2_per_s": 5.8, "isochoric_heat_capacity_MJ_per_m3_K": 2.32, "heat_carriers": {"median_free_path_nm": 18, "median_speed_km_per_s": 4.1, "median_lifetime_ps": 4.5, "percent_of_heat_capacity_that_carries_half_the_heat": 3.6}, "frequency_below_which_heat_is_carried_cm-1": {"50%": 142, "90%": 267}, "percent_of_heat_by_frequency_cm-1": {"0 to 50": 12, "50 to 100": 19, "100 to 150": 23, "150 to 200": 21, "200 to 250": 13, "250 to 300": 6, "300 to 350": 3, "over 350": 4}, "percent_of_heat_by_branch": {"1": 18, "2": 25, "3": 22, "4": 9, "5": 9, "6": 4, "7 to 15": 12}, "modes_that_carry_the_most_heat": [{"branch": 3, "at": "q = (1/17, 0, 0)", "equivalent_wavevectors": 6, "frequency_cm-1": 57, "speed_km_per_s": 9.0, "lifetime_ps": 26, "percent_of_heat": 3.8}, {"branch": 2, "at": "q = (1/17, 0, 1/9)", "equivalent_wavevectors": 6, "frequency_cm-1": 47, "speed_km_per_s": 5.4, "lifetime_ps": 68, "percent_of_heat": 3.1}, {"branch": 2, "at": "q = (1/17, 0, 0)", "equivalent_wavevectors": 6, "frequency_cm-1": 35, "speed_km_per_s": 5.4, "lifetime_ps": 49, "percent_of_heat": 2.6}, {"branch": 1, "at": "q = (1/17, 0, 1/9)", "equivalent_wavevectors": 6, "frequency_cm-1": 42, "speed_km_per_s": 4.9, "lifetime_ps": 55, "percent_of_heat": 2.0}, {"branch": 2, "at": "q = (0, 1/17, 1/9)", "equivalent_wavevectors": 6, "frequency_cm-1": 48, "speed_km_per_s": 5.4, "lifetime_ps": 42, "percent_of_heat": 1.9}, {"branch": 3, "at": "q = (0, 0, 1/9)", "equivalent_wavevectors": 2, "frequency_cm-1": 52, "speed_km_per_s": 8.7, "lifetime_ps": 34, "percent_of_heat": 1.6}, {"branch": 3, "at": "q = (0, 1/17, 1/9)", "equivalent_wavevectors": 6, "frequency_cm-1": 70, "speed_km_per_s": 7.9, "lifetime_ps": 12, "percent_of_heat": 1.2}, {"branch": 3, "at": "q = (1/17, 1/17, 0)", "equivalent_wavevectors": 6, "frequency_cm-1": 96, "speed_km_per_s": 8.4, "lifetime_ps": 11, "percent_of_heat": 1.1}], "heat_capacity_weighted_anharmonic_linewidth_percent_of_frequency": 1.1, "cubic_forces_at_classical_thermal_displacements_percent_of_harmonic": 20, "four_phonon_percent_of_heat_carrying_phonons_scattering": 11, "tunnelling_percent_of_conductivity": 1}, "ground_state": {"method": "r²SCAN", "program": "dft", "energy_above_hull_meV_per_atom": 0, "magnetic_order": "none"}, "notes_on_the_results": {"notes": ["The conductivity would be 15% higher without four-phonon scattering, and 1% lower in the relaxation-time approximation.", "Our own correction for the longest sound waves, which phono3py's mesh samples poorly, gives 8% of the conductivity.", "By the fitted force constants, the lowest optical mode at Γ is 171 cm⁻¹, moving the atoms mostly perpendicular to c, with 81% of its kinetic energy on P and 19% on Be; and the lowest mode of the waves that double the cell, at A, is 96 cm⁻¹, moving the atoms mostly perpendicular to c, with 47% of its kinetic energy on Mg and 43% on P. A mode can be low because its atoms are heavy, so these shares needn't show which atom is held most loosely.", "A separate calculation of its harmonic spectrum, by frozen waves, found no imaginary mode at its own wavevectors.", "The remaining notes are on the crystal's structure and ground state.", "At its size, the gap in r²SCAN is typically 20 to 40% too narrow, by our tests, and can be under half the real one."]}, "run_times": {"this_property": ["Drawing of randomly displaced supercells: 1 s on 4 vCPUs (AMD EPYC).", "r²SCAN single point, 114 runs: from 6 s (20 atoms, 20 k-points) to 14 s (30 atoms, 18 k-points) on 4 vCPUs (AMD EPYC), summing to 18 min.", "r²SCAN single point, 4 runs (30 atoms): from 8 s (36 k-points) to 10 s (48 k-points) on 16 vCPUs (AMD EPYC), summing to 35 s.", "r²SCAN DFPT permittivity and Born charges with their ground state (5 atoms, 196 k-points, 405-point k-mesh for the density and further k-points of its own for the field's response): 23 s on 4 vCPUs (AMD EPYC).", "phono3py and FourPhonon, phonon Boltzmann transport with three-phonon scattering and randomly sampled four-phonon processes, after a fit of force constants to given forces (5 atoms, 2,601 three-phonon q-points): 3.0 min on 16 vCPUs (AMD EPYC).", "Together these used 2.2 vCPU-hours."]}}